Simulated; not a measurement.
{"reaction": "ZrCp(NMe2)3 + HF → ZrCpF(NMe2)2 + HNMe2", "what": "Exchange of NMe2 in (cyclopentadienyl)tris(dimethylamido)zirconium with HF, in the gas", "ligands": {"Cp": "cyclopentadienyl", "NMe2": "dimethylamido"}, "about": "Each species is calculated as one uncharged molecule in vacuum, in its lowest form found, whatever its form in a real solid, liquid or vapour. Molecules are chosen to fill series, and some have never been made.", "series": ["Exchange of NMe2 in MCp(NMe2)3 with HF, in the gas", "Exchange of NMe2 in ZrCp(NMe2)3 with a co-reactant, in the gas"], "method": {"program": "The DFT code, in Gaussian basis sets, with all electrons and scalar relativity (X2C).", "structures": "Shapes, conformers and spins were searched with the learned potential OrbMol-v2. The lowest few of each spin were then relaxed in PBE0-D3(BJ), which also gave the harmonic vibrations. That used x2c-TZVPPall on C and H, and the energies' basis on other atoms.", "energies": "Single points on those structures, each with a search for lower electronic states, in x2c-TZVPPall (quadruple zeta from K on) with added diffuse functions, and with no counterpoise correction. Open shells are unrestricted, and so is a singlet where that lowers it. Each species has the spin that is lowest in ωB97M-V, which is the main method. ωB97M(2) is a double hybrid.", "CCSD(T)": "On restricted Hartree–Fock orbitals, in x2c-TZVPPall, plus MP2's change on going to x2c-QZVPPall with added diffuse functions. Hf to Hg instead have cc-pwCVTZ-PP and cc-pwCVQZ-PP, with core potentials. The valence is correlated, with any shells just under it, and the rest is frozen. It isn't extrapolated to a complete basis.", "thermal_terms": "An ideal gas at 1 bar, of rigid rotors with PBE0-D3(BJ)'s unscaled harmonic vibrations. The entropy of modes under about 100 cm⁻¹ is damped by Grimme's formula. Only one conformer counts, so entropies and free energies of floppy molecules are rough. All the methods share these terms, and the spin–orbit shift.", "charges_and_bond_orders": "Intrinsic charges and spin populations come from the DFT code's own form of intrinsic atomic orbitals, and bond orders are Wiberg–Mayer indices in similar orbitals.", "spin_orbit_coupling": "Its shift is that of self-consistent two-component PBE0, in a triple-zeta basis with spin–orbit core potentials on heavy atoms. A light degenerate radical has its first-order lowering instead, and a free F, Cl or Br atom has its hydride's shift plus that lowering (an atom's from the DFT code's built-in PBE atom)."}, "check_against_measurements": "This reaction counts as unchecked, as the check had too few cases like it. On 30 measured exchange enthalpies (nearly all the mean, per ligand, of replacing all of a centre's halides, methyls or hydrides with HF or water), ωB97M-V is off by a mean of 5 kJ/mol (11%), and passes the marks that were set beforehand.", "check_of_the_search": "Of 139 random reactions that were searched again, with 2.5 times the effort and other random starts, 0 of 263 species and 2 of 32 saddles came out over 4 kJ/mol lower. The largest fall in a barrier was 41 kJ/mol (13%). The reaction enthalpies moved by a mean of 0.1 kJ/mol (0.04%). That leaves out 1 whose repeat hadn't ended.", "products_less_reactants": {"enthalpy_at_298_K_kJ_per_mol": {"ωB97M-V": -121.6, "PBE0-D3(BJ)": -116.0, "r²SCAN-D4": -124.7, "ωB97M(2)": -117.8, "CCSD(T)": -109.2}, "agreement": "The 5 values agree on its sign. They span 15 kJ/mol, or 13% of ωB97M-V's.", "its_parts_kJ_per_mol": {"ωB97M-V electronic energy": -127.8, "spin–orbit shift": 0.0, "PBE0-D3(BJ) zero-point energy": 10.9, "heating to 298 K": -4.7}, "PBE0-D3(BJ)_entropy_at_298_K_J_per_mol_K": 30, "ωB97M-V_Gibbs_energy_at_1_bar_kJ_per_mol": {"298 K": -131, "500 K": -138, "700 K": -144}, "D3(BJ)_dispersion's_part_of_PBE0's_value_kJ_per_mol": 17.5}, "barrier": {"path": "One step, in the reactant's spin, in which one molecule of the co-reactant binds to the centre, and passes a hydrogen to the leaving ligand's donor atom. No other mechanism was searched, and one may be faster. Any complex of the two reactants isn't calculated here. Where a Lewis acid meets a base such as NH3 or H2O, the barrier from their complex can be higher by 100 kJ/mol or more.", "search": "It's the lowest found in 40 tries with the learned potential OrbMol-v2, refined in PBE0-D3(BJ). Only the potential's own saddle, which lies close by, was followed downhill to both sides.", "check_against_measurements": "This kind of step is unchecked, as the check had no such case. A check on 9 measured activation energies (of β-hydride elimination from alkyls of B, Al and Ga, and of the decay of SiH4, Si2H6 and GeH4) missed its marks, as only 5 gave a saddle in PBE0. With ωB97M-V added for such saddles, 9 of the same cases give one, and ωB97M-V is off by a mean of 10 kJ/mol (6.3%), and most on Si2H6, whose saddle lies under its products. Its changes between like molecules are 83% off, and too few are clear for a verdict.", "notes": ["The saddle lies below the separate reactants, which first bind to each other."], "from_the_separate_reactants_to_the_saddle_without_tunnelling": {"enthalpy_at_298_K_kJ_per_mol": {"ωB97M-V": -54.7, "PBE0-D3(BJ)": -56.9, "r²SCAN-D4": -63.3, "ωB97M(2)": -52.9, "CCSD(T)": -50.5}, "agreement": "The 5 values agree on its sign. They span 13 kJ/mol, or 23% of ωB97M-V's.", "its_parts_kJ_per_mol": {"ωB97M-V electronic energy": -54.3, "spin–orbit shift": 0.0, "PBE0-D3(BJ) zero-point energy": 6.4, "heating to 298 K": -6.8}, "PBE0-D3(BJ)_entropy_at_298_K_J_per_mol_K": -163, "ωB97M-V_Gibbs_energy_at_1_bar_kJ_per_mol": {"298 K": -6, "500 K": 27, "700 K": 60}, "D3(BJ)_dispersion's_part_of_PBE0's_value_kJ_per_mol": -10.3}, "saddle_in_PBE0-D3(BJ)": {"imaginary_wavenumber_cm⁻¹": 184, "breaking": [{"bond": "F–H", "length_Å": 1.115, "order": 0.4}, {"bond": "Zr–N", "length_Å": 2.217, "order": 0.55}], "forming": [{"bond": "N–H", "length_Å": 1.301, "order": 0.41}, {"bond": "Zr–F", "length_Å": 3.048, "order": 0.05}], "moving_hydrogen's_intrinsic_charge_e": 0.37, "centre's_intrinsic_charge_e": 1.4, "atoms_Å": "Zr 0.000 0.000 0.000; C -2.294 0.209 1.119; C -2.283 1.090 0.022; C -1.332 2.103 0.283; C -0.754 1.847 1.539; C -1.335 0.667 2.051; H -2.905 -0.675 1.220; H -2.883 1.019 -0.872; H -1.071 2.895 -0.401; H 0.020 2.431 2.013; H -1.089 0.204 2.993; C 2.199 1.973 -0.634; N 1.907 0.724 0.036; C 2.992 0.316 0.891; H 2.377 2.788 0.083; H 3.103 1.881 -1.252; H 1.383 2.262 -1.300; H 3.225 1.085 1.642; H 3.911 0.142 0.314; H 2.748 -0.604 1.424; C -1.559 -1.465 -2.371; N -0.372 -0.684 -2.076; C 0.756 -1.155 -2.868; H -1.803 -1.429 -3.440; H -1.427 -2.519 -2.096; H -2.420 -1.084 -1.821; H 0.994 -2.205 -2.658; H 0.540 -1.073 -3.940; H 1.641 -0.552 -2.659; C -0.490 -2.530 2.017; N 0.147 -1.779 0.972; C 1.176 -2.571 0.329; H 0.227 -2.814 2.800; H -0.927 -3.461 1.631; H -1.288 -1.957 2.485; H 1.942 -2.894 1.047; H 0.764 -3.470 -0.147; H 1.698 -1.998 -0.448; F -0.449 1.676 -2.505; H -0.496 0.567 -2.415"}}, "rates": {"method": "Transition-state theory for this one path, with no tunnelling or recrossing, for a free precursor molecule in 100 Pa of the co-reactant. It's capped where the step or its reverse would outrun the collisions of hard spheres 5 Å across. Where the two bind by over about 90 kJ/mol, most of the precursor can be held as their complex, and reacts more slowly than this. It's the forward rate alone, in the high-pressure limit, so a small molecule at a reactor's pressure can be far slower, and a surface far faster. The rates aren't checked against measurements, and an error of 10 kJ/mol changes one 8-fold at 300 °C. The methods share their entropies, whose error can be tenfold too, and isn't in the spread.", "200 °C": "In every method it's at the cap that the reactants' meeting sets, 10^6.9 per s, so the energies don't limit it.", "300 °C": {"log10_of_the_rate_per_s": {"ωB97M-V": 6.5, "PBE0-D3(BJ)": 6.7, "r²SCAN-D4": 6.9, "ωB97M(2)": 6.4, "CCSD(T)": 6.2}, "spread_across_methods_in_powers_of_ten": 0.7, "at the cap that the reactants' meeting sets": ["r²SCAN-D4"], "in_ωB97M-V": {"set_by": "the saddle", "ΔH_kJ_per_mol": -57, "log10_of_the_prefactor_of_exp(−ΔH/RT)_per_s": 1.4}}, "400 °C": {"log10_of_the_rate_per_s": {"ωB97M-V": 5.9, "PBE0-D3(BJ)": 6.0, "r²SCAN-D4": 6.5, "ωB97M(2)": 5.7, "CCSD(T)": 5.5}, "spread_across_methods_in_powers_of_ten": 1.0, "in_ωB97M-V": {"set_by": "the saddle", "ΔH_kJ_per_mol": -57, "log10_of_the_prefactor_of_exp(−ΔH/RT)_per_s": 1.4}}}, "species": [{"species": "ZrCp(NMe2)3", "name": "(cyclopentadienyl)tris(dimethylamido)zirconium", "formula": "C11H23N3Zr", "spin": "singlet", "starts_relaxed": {"by the learned potential": 32, "by DFT, until clearly higher": 1}, "in_PBE0-D3(BJ)": {"bonds_to_the_centre": [{"ligand": "Cp", "count": 1, "binds": "by 5 of its 5 possible donor atoms", "distances_Å": {"Zr–C": [2.529, 2.553, 2.557, 2.573, 2.578]}, "sum_of_those_bonds'_orders": 1.01, "ligand's_intrinsic_charge_e": -0.39}, {"ligand": "NMe2", "count": 2, "distances_Å": {"Zr–N": 2.054}, "bond_order": 0.97, "relaxed_force_constant_N_per_m": 270, "ligand's_intrinsic_charge_e": -0.31}, {"ligand": "NMe2", "count": 1, "distances_Å": {"Zr–N": 2.066}, "bond_order": 0.9, "relaxed_force_constant_N_per_m": 258, "ligand's_intrinsic_charge_e": -0.36}], "angles_degrees": {"Cp–Zr–N": [110, 116, 117], "N–Zr–N": [103, 105]}, "centre's_charge_e": {"intrinsic": 1.36, "Bader": 2.33}, "dipole_moment_D": 0.27, "highest_filled_level_eV": -5.5, "orbital_gap_eV": 5.17, "zero_point_energy_kJ_per_mol": 861.6, "entropy_at_298_K_J_per_mol_K": 606, "strongest_harmonic_infrared_bands_[cm⁻¹,km/mol]": [[806, 142], [984, 352], [2950, 320], [2960, 352], [2995, 200]], "atoms_Å": "Zr 0.000 0.000 0.000; C -0.798 2.393 0.529; C -0.728 1.720 1.770; C -1.702 0.704 1.772; C -2.362 0.735 0.526; C -1.808 1.787 -0.238; H -0.174 3.217 0.218; H -0.046 1.941 2.578; H -1.893 0.008 2.575; H -3.157 0.077 0.209; H -2.100 2.060 -1.240; C 2.848 -0.035 -0.615; N 1.905 0.752 0.153; C 2.561 1.873 0.765; H 3.324 0.559 -1.409; H 3.650 -0.437 0.022; H 2.356 -0.885 -1.098; H 3.030 2.528 0.015; H 3.363 1.548 1.445; H 1.862 2.474 1.344; C -0.575 -1.759 -2.555; N -0.228 -0.481 -1.996; C -0.159 0.541 -3.007; H -1.562 -1.747 -3.045; H 0.153 -2.077 -3.318; H -0.594 -2.528 -1.781; H 0.575 0.290 -3.788; H -1.126 0.699 -3.513; H 0.148 1.500 -2.578; C 1.182 -2.395 1.651; N 0.077 -1.836 0.917; C -1.110 -2.639 1.051; H 1.436 -3.403 1.291; H 0.957 -2.485 2.725; H 2.070 -1.769 1.550; H -0.957 -3.654 0.656; H -1.427 -2.743 2.101; H -1.947 -2.205 0.496"}}, {"species": "HF", "name": "hydrogen fluoride", "formula": "HF", "smiles": "F", "spin": "singlet"}, {"species": "ZrCpF(NMe2)2", "name": "(cyclopentadienyl)bis(dimethylamido)fluorozirconium", "formula": "C9H17FN2Zr", "spin": "singlet", "starts_relaxed": {"by the learned potential": 32, "by DFT, until clearly higher": 1}, "in_PBE0-D3(BJ)": {"bonds_to_the_centre": [{"ligand": "Cp", "count": 1, "binds": "by 5 of its 5 possible donor atoms", "distances_Å": {"Zr–C": [2.506, 2.518, 2.544, 2.55, 2.569]}, "sum_of_those_bonds'_orders": 1.08, "ligand's_intrinsic_charge_e": -0.36}, {"ligand": "F", "count": 1, "distances_Å": {"Zr–F": 1.946}, "bond_order": 0.74, "relaxed_force_constant_N_per_m": 314, "ligand's_intrinsic_charge_e": -0.54}, {"ligand": "NMe2", "count": 1, "distances_Å": {"Zr–N": 2.03}, "bond_order": 1.01, "relaxed_force_constant_N_per_m": 295, "ligand's_intrinsic_charge_e": -0.26}, {"ligand": "NMe2", "count": 1, "distances_Å": {"Zr–N": 2.046}, "bond_order": 0.95, "relaxed_force_constant_N_per_m": 280, "ligand's_intrinsic_charge_e": -0.32}], "angles_degrees": {"Cp–Zr–F": [114], "Cp–Zr–N": [109, 117], "F–Zr–N": [104, 110], "N–Zr–N": [103]}, "centre's_charge_e": {"intrinsic": 1.48, "Bader": 2.4}, "dipole_moment_D": 2.05, "highest_filled_level_eV": -5.93, "orbital_gap_eV": 5.56, "zero_point_energy_kJ_per_mol": 654.2, "entropy_at_298_K_J_per_mol_K": 539, "strongest_harmonic_infrared_bands_[cm⁻¹,km/mol]": [[591, 122], [811, 147], [972, 132], [2959, 254], [2975, 181]], "atoms_Å": "Zr 0.000 0.000 0.000; C -0.167 1.314 2.142; C -1.058 0.225 2.261; C -2.121 0.425 1.352; C -1.878 1.624 0.660; C -0.667 2.172 1.145; H 0.746 1.452 2.702; H -0.948 -0.617 2.930; H -2.946 -0.250 1.188; H -2.497 2.042 -0.119; H -0.202 3.086 0.808; F -0.700 -1.783 -0.344; C -0.298 2.319 -2.296; N 0.080 1.055 -1.732; C 0.657 0.173 -2.727; H 0.566 2.839 -2.732; H -1.039 2.200 -3.099; H -0.729 2.970 -1.536; H -0.044 -0.034 -3.547; H 1.575 0.593 -3.160; H 0.932 -0.797 -2.291; C 3.125 0.445 0.010; N 1.977 -0.315 0.421; C 2.286 -1.253 1.471; H 3.928 -0.208 -0.360; H 3.547 1.036 0.838; H 2.858 1.137 -0.791; H 3.039 -1.985 1.148; H 2.674 -0.757 2.374; H 1.398 -1.825 1.763"}}, {"species": "HNMe2", "name": "dimethylamine", "formula": "C2H7N", "smiles": "CNC", "spin": "singlet"}], "run_times": ["search over shapes, conformers and spins, with the learned potential OrbMol-v2, 4 runs (2 to 38 atoms): 10 to 344 s each on 4 vCPUs (AMD EPYC, Intel Xeon).", "PBE0-D3(BJ) relaxations and vibrations, in the DFT code, 2 runs (30 to 38 atoms): 219 to 340 s each on 16 vCPUs (AMD EPYC).", "single points in four functionals, with PBE0's charges and bond orders, in the DFT code, 3 runs (30 to 40 atoms): 118 to 215 s each on 16 vCPUs (AMD EPYC).", "PBE0-D3(BJ) relaxations and vibrations, in the DFT code, 2 runs (2 to 10 atoms): 4 to 17 s each on 4 vCPUs (AMD EPYC).", "single points in four functionals, with PBE0's charges and bond orders, in the DFT code, 2 runs (2 to 10 atoms): 9 to 28 s each on 4 vCPUs (AMD EPYC).", "PBE0 single points without and with spin–orbit coupling, in the DFT code, 2 runs (38 to 40 atoms): 18 to 28 s each on 16 vCPUs (AMD EPYC).", "CCSD(T) in a triple-zeta basis, and MP2 in a quadruple-zeta one, in the DFT code, 3 runs (30 to 40 atoms): 72 to 178 s each on one H200.", "PBE0 single points without and with spin–orbit coupling, in the DFT code, 2 runs (2 to 10 atoms): 3 to 4 s each on 4 vCPUs (AMD EPYC).", "CCSD(T) in a triple-zeta basis, and MP2 in a quadruple-zeta one, in the DFT code (2 atoms): 3 s on 4 vCPUs (AMD EPYC).", "PBE0 single points without and with spin–orbit coupling, in the DFT code (30 atoms): 20 s on 8 vCPUs (AMD EPYC).", "CCSD(T) in a triple-zeta basis, and MP2 in a quadruple-zeta one, in the DFT code (10 atoms): 11 s on 8 vCPUs (AMD EPYC).", "search for the saddle point, with the learned potential OrbMol-v2 (40 atoms): 2,035 s on 4 vCPUs (AMD EPYC).", "PBE0-D3(BJ) saddle search and vibrations, in the DFT code (40 atoms): 305 s on 16 vCPUs (AMD EPYC)."]}